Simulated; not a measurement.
{"formula": "PrLuSe3", "space_group": "Cmcm", "property": "the band gap in LAK, TASK, mTASK or HLE17, semilocal stand-ins for a hybrid", "method": {"name": "a meta-GGA made for gaps, starting from the crystal as relaxed in r²SCAN+rVV10", "program": "VASP 6.6.1", "settings": {"functional": "LAK"}, "run_in": "LAK", "in_general": "Each meta-GGA is self-consistent on the ground state's structure and magnetic order, without spin–orbit coupling. In our tests against measured gaps, mean errors for s–p semiconductors and wide-gap insulators were: TASK +0.1 and −0.5 eV, mTASK +0.4 and +0.5, LAK −0.2 and −2.4, HLE17 −0.3 and −1.7, and r²SCAN −0.6 and −2.5. All were low for oxides with empty d shells, and TASK averaged −0.7 in oxides and fluorides. VASP gives the levels, and our own scripts find the band edges. Any check in GPAW calls Libxc through a wrapper of our own for LAK and HLE17, and makes some of its PAW files afresh.", "caveats": ["Our PAW files hold the 4f electrons of Pr in the core, as those of a trivalent ion, so its 4f moments and levels are left out unless a method treats that shell by name."]}, "structure": {"cell": {"a": 4.02, "b": 13.026, "c": 9.926}, "sites": [["Pr", "4c", 0, 0.2522, 0.25], ["Lu", "4a", 0, 0, 0], ["Se", "4c", 0, 0.9163, 0.25], ["Se", "8f", 0, 0.3573, 0.5613]], "relaxed_in": "r²SCAN+rVV10", "starting_structure": "a measured one from the Crystallography Open Database"}, "values": {"band_gap_in_LAK_in_eV": 0.91, "excess_of_the_least_direct_gap_over_the_band_gap_in_LAK_in_eV": 0.48}, "notes_on_the_results": {"notes": ["Band gap in LAK, by VASP, on the structure that r²SCAN+rVV10 gave: 0.91 eV, indirect, from Γ to the zone-boundary point k = (0, 1, 0). The least direct gap is 1.40 eV, at a point near k = (0, 0.67, 0). Here k is in the reciprocal axes of the conventional cell.", "Band gap in r²SCAN+rVV10 itself, by our DFT code in the ground state: 0.69 eV, indirect, from Γ to the zone-boundary point k = (0, 1, 0)."]}, "run_times": {"this_calculation": ["VASP, LAK ground state and band-edge search (10 atoms, 80 k-points): 3.2 min on 16 vCPUs (Intel Xeon)."]}}